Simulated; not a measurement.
{"material": "P4/nmm CuMnAs(001) on P6₃/mmc Tb(10-10)", "family": "joints between two conductors", "design": {"substrate": "Tb", "film": "CuMnAs", "fit": 1}, "method": "One abrupt interface between two stoichiometric slabs in vacuum, at 0 K, with the film strained to the substrate. Indices are on the axes of each space group's standard setting. Each crystal was relaxed beforehand in r²SCAN+rVV10 in VASP. The learned potential PET-MAD ranked its faces and endings, and with D3 chose the arrangement, and but for magnetic metals and some other magnets set the film's thinning and inner displacements and each slab's far face, which DFT holds as they are. r²SCAN+rVV10 in our DFT code (PAW, 480 eV, dipole correction) relaxed up to 6 Å on each side of the interface, and the same atoms of each slab alone, for up to three pairs of endings. The values are those of the pair with the highest work of separation less the cost of its two cuts, which is the potential's less what the bare slabs gain in DFT.", "check_against_measurements": {"summary": "The works were compared with published values for 30 pairs. The 6 pairs of solid elements, whose values rest on estimated surface energies, were 0.27 J/m² off (root mean square), but the 24 of a metal on a carbide, nitride or boride, mostly measured as liquid drops and then raised by 28% (the median by which the solid metals' calculated surface energies exceed their liquids' measured surface tensions), were 1.3 J/m² too high on average, and their differences hardly beat predicting none (1.15 against 1.26 J/m²). The work functions of 41 faces, nearly all of elements, were 0.31 eV off, and 0.11 eV too low on average. Works between other compounds, and the distance, are unchecked. About a fifth of the library was added after this comparison: most of its magnets, ordered alloys and semimetals, every crystal of over 24 atoms, and those with Pr, Nd or a noble gas.", "properties": {"work of separation": {"bar": "missed, with an error in a change of 1.18 J/m², against a bar of 0.45 and 1.44 for predicting no change", "least_change_taken_as_resolved": "1.45 J/m²"}, "contact potential": {"bar": "missed, with an error in a change of 0.41 eV, against a bar of 0.30 and 0.82 for predicting no change", "least_change_taken_as_resolved": "0.45 eV"}}}, "known_limit": "Where our DFT code holds a lanthanide's 4f shell in the core, it uses pslibrary's PAW files with an added f projector. That projector was set by agreement with VASP, so a repeat in VASP isn't wholly independent.", "warnings": ["r²SCAN often makes a magnetic metal's moments too large, as it may CuMnAs's.", "The 4f electrons of Tb are held in the core, as for a trivalent atom, by pslibrary's PAW files with an added f projector that was set by agreement with VASP.", "Nothing tests how far the two crystals would react in time, or whether this interface could be grown. Other faces, endings or oxygen contents can give very different values."], "substrate": {"formula": "Tb", "space_group": "P6_3/mmc", "lattice_lengths_A": [3.636, 3.636, 5.632], "face": "(10-10)", "cells_in_the_ending": 1, "outer_planes_before_relaxing": "Tb, Tb at 1.0 Å", "bare_work_function_eV": 3.4}, "film": {"formula": "CuMnAs", "space_group": "P4/nmm", "lattice_lengths_A": [3.777, 3.777, 6.269], "face": "(001)", "cells_in_the_ending": 1, "outer_planes_before_relaxing": "Cu₂, As at 1.7 Å, Mn at 2.1 Å", "on_the_relaxed_bare_face": "each element's outermost atom lies at a depth of 0.0 Å for Cu, 1.6 Å for As and 2.1 Å for Mn", "space_group_note": "The group is that without the spins. The cell was relaxed in a magnetic order of lower symmetry.", "note": "The lattice lengths are the unstrained crystal's, and the bare levels the strained film's.", "bare_work_function_eV": 4.92}, "fit": "3 cells of CuMnAs(001) on 2 of Tb(10-10), with [100] along [1-210], in 41.0 Å² and 52 atoms; the film is strained by −0.6% and −3.7% in the plane and +2.4% along its normal", "values": {"work_of_separation_J_per_m2": 2.98, "shortest_distance_across_A": 2.66, "contact_potential_eV": 1.52}, "standard_errors": {}, "definitions": {"work_of_separation_J_per_m2": "The energy to part the interface into two relaxed slabs, with the film still strained.", "shortest_distance_across_A": "The shortest distance between an atom of the substrate and one of the film.", "contact_potential_eV": "The film's work function less the substrate's, on the bare faces that join."}, "search": ["the learned potential PET-MAD, with D3's dispersion, relaxed 32 placings of 2 pairs of endings, and has a work of separation of 2.98 J/m² for this one", "Tb ends, before relaxing and in one cell of its face, in Tb, Tb at 1.0 Å", "CuMnAs ends, before relaxing and in one cell of its face, in Cu₂, As at 1.7 Å, Mn at 2.1 Å", "the potential has no spin, and was given Y in place of Tb and Ti in place of Mn", "in the search, magnetic CuMnAs kept its bulk's structure throughout"], "other_endings": ["1 more pair of endings gave no result in DFT"], "bonding": "shortest distance across 2.66 Å (Cu–Tb, the film's atom first); contacts within 1.17 times their covalent radii and 0.7 Å of both atoms' shortest: Cu–Tb 31.7 per nm² at 2.66–3.40 Å", "magnetism": ["bulk CuMnAs is antiferromagnetic, with 4.0 µB on Mn, which came lowest from 8 collinear starts in VASP's r²SCAN before it was relaxed, by 18 meV for each magnetic atom; longer and non-collinear orders weren't tried, and the real crystal's may differ", "in our DFT code's spheres, which differ from VASP's, its magnetic atoms nearest the interface have 3.9 to 4.0 µB on Mn, against 3.8 µB on Mn at the bare face; inside the slab they have 3.8 to 3.9 µB on Mn", "CuMnAs's cells are counted as magnetic ones, and its slab's moments needn't cancel", "with spins started as in the bulk, the joined cell has −0.3 µB, and its parts 1.0"], "moments_of_the_structures_atoms_bohr_magnetons": [-0.01, 0.01, 0.01, 0.01, -0.01, 0.03, 0.0, -0.02, -0.01, 0.0, -0.01, 0.01, 0.02, 0.02, -0.03, -0.02, -0.1, 3.99, -3.89, 0.04, 0.01, 0.0, -0.01, 3.92, -3.98, 0.01, -0.02, -0.03, -0.09, 3.99, -3.89, 0.04, 0.01, 0.0, -0.0, 3.81, -3.91, 0.0, -0.02, -0.02, -0.09, 3.99, -3.89, 0.04, 0.01, 0.0, -0.0, 3.92, -3.91, 0.01, -0.02, -0.02], "structure": {"cell_A": [[3.636, 0.0, 0.0], [0.0, 11.264, 0.0], [0.0, 0.0, 38.4]], "symbols": "Tb Tb Tb Tb Tb Tb Tb Tb Tb Tb Tb Tb Tb Tb Tb Tb As Mn Mn As Cu Cu As Mn Mn As Cu Cu As Mn Mn As Cu Cu As Mn Mn As Cu Cu As Mn Mn As Cu Cu As Mn Mn As Cu Cu", "substrate_atoms": 16, "positions_from_the_learned_potential_A": [[1.8, 4.22, 7.44], [3.62, 1.4, 8.53], [3.63, 4.22, 10.5], [1.82, 1.41, 11.58], [1.81, 4.22, 13.77], [3.63, 1.42, 14.68], [3.63, 4.23, 16.97], [1.82, 1.23, 17.55], [1.8, 9.86, 7.44], [3.62, 7.04, 8.53], [3.63, 9.85, 10.5], [1.82, 7.04, 11.58], [1.82, 9.85, 13.79], [3.64, 7.02, 14.69], [0.01, 9.87, 17.02], [1.82, 7.25, 17.55], [0.04, 9.87, 30.96], [1.85, 8.0, 30.47], [0.04, 9.87, 28.41], [1.85, 8.0, 27.93], [0.04, 8.0, 26.23], [1.85, 9.87, 26.23], [0.04, 9.87, 24.54], [1.85, 8.0, 24.05], [0.04, 9.87, 22.0], [1.85, 8.0, 21.51], [0.04, 8.0, 19.82], [1.85, 9.87, 19.82], [0.04, 6.12, 30.96], [1.85, 4.24, 30.47], [0.04, 6.12, 28.41], [1.85, 4.24, 27.93], [0.04, 4.24, 26.23], [1.85, 6.12, 26.23], [0.04, 6.12, 24.54], [1.85, 4.24, 24.05], [0.04, 6.12, 22.0], [1.85, 4.24, 21.51], [0.04, 4.24, 19.82], [1.85, 6.12, 19.82], [0.04, 2.36, 30.96], [1.85, 0.49, 30.47], [0.04, 2.36, 28.41], [1.85, 0.49, 27.93], [0.04, 0.49, 26.23], [1.85, 2.36, 26.23], [0.04, 2.36, 24.54], [1.85, 0.49, 24.05], [0.04, 2.36, 22.0], [1.85, 0.49, 21.51], [0.04, 0.49, 19.82], [1.85, 2.36, 19.82]], "relaxed_positions_A": [[1.8, 4.22, 7.44], [3.62, 1.4, 8.53], [3.63, 4.22, 10.5], [1.82, 1.41, 11.58], [1.81, 4.22, 13.79], [3.64, 1.44, 14.66], [3.62, 4.23, 16.98], [1.82, 1.21, 17.63], [1.8, 9.86, 7.44], [3.62, 7.04, 8.53], [3.63, 9.85, 10.5], [1.82, 7.04, 11.58], [1.82, 9.85, 13.77], [3.64, 7.01, 14.66], [0.01, 9.86, 16.92], [1.82, 7.25, 17.63], [0.04, 9.87, 30.95], [1.86, 7.99, 30.46], [0.04, 9.87, 28.4], [1.86, 7.99, 27.92], [0.04, 7.99, 26.22], [1.86, 9.87, 26.22], [0.04, 9.87, 24.44], [1.85, 8.0, 23.98], [0.03, 9.87, 21.87], [1.85, 8.02, 21.43], [0.02, 7.97, 19.73], [1.83, 9.87, 19.37], [0.04, 6.12, 30.95], [1.86, 4.24, 30.46], [0.04, 6.12, 28.4], [1.86, 4.24, 27.92], [0.04, 4.24, 26.22], [1.86, 6.12, 26.22], [0.04, 6.14, 24.51], [1.86, 4.24, 24.14], [0.04, 6.14, 22.0], [1.86, 4.24, 21.69], [0.06, 4.24, 19.82], [1.87, 5.93, 19.94], [0.04, 2.36, 30.95], [1.86, 0.48, 30.46], [0.04, 2.36, 28.4], [1.86, 0.48, 27.92], [0.04, 0.48, 26.22], [1.86, 2.36, 26.22], [0.04, 2.34, 24.51], [1.85, 0.47, 23.98], [0.04, 2.34, 22.0], [1.85, 0.46, 21.43], [0.02, 0.51, 19.74], [1.88, 2.55, 19.93]], "largest_force_eV_per_A": 0.071}, "run_times": ["structure search with the learned potential PET-MAD and D3 (52 atoms): 100 s on 16 vCPUs (AMD EPYC).", "r²SCAN+rVV10 relaxation of a slab in our DFT code, 2 runs (52 atoms): 13,163 to 14,141 s each on 16 vCPUs (Intel Xeon).", "r²SCAN+rVV10 single point of a slab in our DFT code (52 atoms): 6,427 s on 16 vCPUs (Intel Xeon).", "r²SCAN+rVV10 relaxation of a slab in our DFT code, 3 runs (16 to 36 atoms): 65 to 217 s each on 16 vCPUs (AMD EPYC, Intel Xeon).", "r²SCAN+rVV10 single point of a slab in our DFT code, 3 runs (16 to 36 atoms): 46 to 117 s each on 16 vCPUs (Intel Xeon).", "a step, with no result: 5,374 s on 16 vCPUs (Intel Xeon)."]}